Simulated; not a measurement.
{"formula": "LiMnAsO4", "space_group": "Pnma", "property": "lattice thermal conductivity", "of": {"temperature_K": 600}, "method": {"name": "the phonons' Boltzmann equation with three-phonon, four-phonon and isotope scattering but none by spins, and wave-like tunnelling between branches, on forces from r²SCAN+U", "program": "The DFT code, phono3py 4.13 and FourPhonon 1.3, with our own scripts for the force constants", "known_error": "In our tests near 300 K, some in PBEsol, crystals that were too anharmonic for this method or had imaginary modes came out at 0.3 to 4 times the measured value."}, "notes": ["The crystal is taken as perfectly ordered, and any mixing of its elements on one kind of site, as in a solid solution, would usually lower the conductivity, and greatly if their masses differ widely.", "The forces are those of the antiferromagnetic state that was calculated, at 0 K. Heat that the spins carry is left out, and so is their scattering of phonons. That scattering would lower the lattice's part, above all where the spins are disordered. In our test at 300 K, MnF₂, MnO and MnTe, and NiO and Fe₂O₃ with a U, came out at 0.7 to 1.4 times their measured conductivities, but Cr₂O₃ at 3.4 times.", "An element's sites are numbered in the order in which the structure lists them.", "Wavevectors q are in the reciprocal axes of the conventional cell.", "The remaining notes are on the crystal's structure and ground state.", "In our tests on oxides of divalent Mn or Ni, the gap in r²SCAN with a U was mostly too narrow, by up to 1.8 eV.", "r²SCAN+U can choose the wrong magnetic order, or give one to a crystal that really has none."], "caution": "Some of these results are doubtful; see the notes after them.", "values": {"conductivity_W_per_m_K": null}, "structure": {"cell": {"a": 10.734, "b": 6.164, "c": 4.916}, "sites": [["Li", "4a", 0, 0, 0], ["Mn", "4c", 0.2229, 0.25, 0.484], ["As", "4c", 0.41, 0.25, 0.9249], ["O", "4c", 0.0538, 0.25, 0.7169], ["O", "4c", 0.407, 0.25, 0.2657], ["O", "8d", 0.1639, 0.5358, 0.2753]], "relaxed_in": "r²SCAN+U (U = 1.7 eV on Mn)", "starting_structure": "a calculated one from the Materials Project"}, "ground_state": {"method": "r²SCAN+U", "program": "dft", "energy_above_hull_meV_per_atom": 0, "magnetic_order": "antiferromagnetic"}, "notes_on_the_results": {"notes": ["The conductivity isn't settled, since at 600 K the calculated widths of its phonons are on average 22.3% of their frequencies, counting none as over 100%, and we trust this perturbation theory only up to 8%. Without four-phonon scattering, whose calculated rates are unsure once they are so high, the mean width would be 11.0%. The fitted force constants give no imaginary phonon.", "The solution itself came to 1.24 W/(m K), as a mean over directions. That and the figures below may be far off, and count as no values. In our tests, crystals that were too anharmonic mostly came out at 0.4 to 0.9 times their measured conductivities, but CuI at 4 times. The force constants were fitted to the forces in 50 randomly displaced supercells, with Born charges found by perturbation theory with PBEsol+U, on the crystal as relaxed in that, with a U of 3.9 eV on Mn.", "By direction, the solution came to 1.03 W/(m K) along a, 1.46 along b and 1.24 along c.", "The heat capacity is 3.27 MJ/(m³ K). In displacements as large as classical thermal motion's, the cubic forces are 23% of the harmonic ones. The strongest bonds set that figure, which says little of a loosely held atom. Over all the modes, most of which carry little heat, the phonons' widths are on average 22.3% of their frequencies, and would be 11.0% without four-phonon scattering. Four-phonon collisions make 27% of the scattering of those that carry the heat.", "Half of the heat is carried by phonons below 57 cm⁻¹, and nine tenths below 278, in a spectrum that reaches 894 and whose widest gap runs from 525 to 757. Half is carried by free paths of over 4.7 nm, in modes that hold 0.53% of the heat capacity. Half is carried by phonons that are faster than 2.8 km/s, and half by those that live longer than 1.5 ps. These medians follow whichever modes still carry the heat, so more scattering can raise them.", "By frequency, in steps of 100 cm⁻¹ from zero, the shares of the heat are 79, 9, 2, 1, 2, 1, 0 and 1%, with 4% above 800. By branch, counted from the lowest at each wavevector, the first 6 carry 20, 37, 14, 5, 4 and 1%, and the other 78 together 19%.", "These are the 8 modes with the largest shares of the heat on this mesh of 189 wavevectors, each with its number of equivalent wavevectors, its frequency, speed and lifetime, and their joint share: branch 2 at q = (0, 1/7, 1/9), ×4, 40 cm⁻¹, 3.6 km/s, 10 ps, 8.4%; branch 2 at q = (0, 1/7, 0), ×2, 24 cm⁻¹, 3.1 km/s, 11 ps, 3.8%; branch 3 at q = (0, 1/7, 0), ×2, 46 cm⁻¹, 5.7 km/s, 3.2 ps, 3.8%; branch 2 at q = (1/3, 0, 1/9), ×4, 43 cm⁻¹, 3.2 km/s, 4.2 ps, 3.5%; branch 2 at q = (1/3, 1/7, 1/9), ×8, 50 cm⁻¹, 3.2 km/s, 2.4 ps, 3.4%; branch 3 at q = (0, 0, 1/9), ×2, 47 cm⁻¹, 6.0 km/s, 2.3 ps, 2.9%; branch 1 at q = (1/3, 1/7, 1/9), ×8, 44 cm⁻¹, 2.9 km/s, 2.3 ps, 2.7%; branch 2 at q = (1/3, 1/7, 0), ×4, 39 cm⁻¹, 2.8 km/s, 3.4 ps, 2.2%. The modes nearest Γ also stand for the longer waves that the mesh misses, so their shares, and those of the lowest frequencies, depend on the mesh. The four-phonon rates are sampled at random, so the lifetime and share of a mode that is scattered mostly that way can be far off.", "It would be 24% higher without four-phonon scattering, the same with one isotope of each element, and the same by relaxation times. Tunnelling between modes gives 53% of it, or 0.66 W/(m K), which is left out of the shares of the heat above. Our own correction for the longest sound waves, which phono3py's mesh samples poorly, gives 7% of the conductivity. In grains of 100 nm, whose walls scatter every phonon, it is 1.19 W/(m K), or 96% as much. That includes 0.66 W/(m K) of tunnelling, which was calculated again with the walls' scattering added to the modes' widths. Of the heat in those grains, tunnelling aside, half is carried below 60 cm⁻¹ and nine tenths below 305, and the lowest three branches carry 69%. With tunnelling, the conductivity within such a grain is 1.01 W/(m K) along a, 1.38 along b and 1.19 along c. Tunnelling isn't calculated again for the mean values without four-phonon scattering and with one isotope of each element, but is held at 0.66 W/(m K).", "By the fitted force constants, the lowest optical mode at Γ is 63 cm⁻¹, moving the atoms mostly along b, with 43% of its kinetic energy on As, 30% on O (18% on O3), 16% on Mn and 11% on Li; and the lowest mode of the waves that double the cell, at q = (1/2, 0, 0), is 43 cm⁻¹, moving the atoms mostly along b, with 39% of its kinetic energy on As, 31% on O (17% on O3) and 25% on Mn. A mode can be low because its atoms are heavy, so these shares needn't show which atom is held most loosely.", "At 600 K its phonons are strongly damped. Heat then also shifts their frequencies, which is left out, and can change the value by a third or more.", "A separate calculation of its harmonic spectrum, by frozen waves, found no imaginary mode at its own wavevectors."]}, "run_times": {"this_property": ["Drawing of randomly displaced supercells: 2 s on 4 vCPUs (AMD EPYC).", "r²SCAN+U single point, 54 runs (spin-polarised): from 14 s (112 atoms, 2 k-points) to 66 s (140 atoms, 6 k-points) on 16 vCPUs (AMD EPYC), summing to 26 min.", "PBEsol+U single point (28 atoms, 36 k-points, spin-polarised): 35 s on 4 vCPUs (AMD EPYC).", "PBEsol+U single point (28 atoms, 120 k-points, spin-polarised): 24 s on 16 vCPUs (AMD EPYC).", "PBEsol+U relaxation (28 atoms, 36 k-points, spin-polarised, 6 steps): 20 s on 16 vCPUs (AMD EPYC).", "PBEsol+U single point with band energies, 2 runs (28 atoms, 120 k-points, spin-polarised): 21 s (bands at 8 k-points) and 44 s (bands at 68 k-points) on 16 vCPUs (AMD EPYC).", "PBEsol+U DFPT permittivity and Born charges with their ground state (28 atoms, 48 k-points, further k-points of its own for the field's response, spin-polarised): 67 s on 16 vCPUs (AMD EPYC).", "phono3py and FourPhonon, phonon Boltzmann transport with three-phonon scattering and randomly sampled four-phonon processes, after a fit of force constants to given forces (28 atoms, 189 three-phonon q-points): 6.3 min on 16 vCPUs (AMD EPYC).", "Together these used 9.3 vCPU-hours."]}}